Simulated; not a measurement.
{"formula": "C8H2Ag5N5O9", "space_group": "P-1", "property": "refractive index and optical absorption", "method": {"name": "r²SCAN+rVV10 by independent particles, moved to HSE06's gap, without excitons, local fields, phonons or spin–orbit coupling", "program": "dft", "known_error": "In our tests on 54 crystals with direct gaps over 1.2 eV, it missed the refractive index measured below the gap by 3% on average, while Abbe numbers were about a quarter too high, and absorption near the edge was often only half the measured."}, "notes": ["Local fields, which are strong in a molecule or a molecular ion, would lower the index most along its bonds, and can halve the birefringence, though they hardly changed a carbonate's.", "The onsets share the error of HSE06's gap. In our tests on 80 compounds of Cu or Ag, HSE06 missed the measured gap by 0.35 eV on average, and was usually too narrow.", "Coordinates of k are in the reciprocal axes of the conventional cell.", "The remaining notes are on the crystal's structure and ground state.", "r²SCAN+rVV10 puts Cu's and Ag's filled d levels too high, so such a compound's gap is typically 0.6 to 1.1 eV too narrow, and can close."], "caution": "The crystal's structure or ground state is in some doubt; see the notes after the results.", "values": {"refractive_index_at_long_wavelengths": 2.11, "electronic_permittivity": 4.44, "refractive_index_at_589_nm": 2.24, "refractive_index_at_589_nm_by_polarisation": {"at 50° from b": 1.95, "at 24° from a": 2.16, "at 45° from c": 2.57}, "birefringence_at_long_wavelengths": 0.491, "birefringence_at_589_nm": 0.627, "abbe_number": 8.9, "onset_of_direct_absorption_at_1_per_μm_eV": 2.96, "onset_above_band_gap_eV": 0.18, "onset_of_direct_absorption_at_10_per_μm_eV": 3.17, "direct_absorption_at_589_nm_per_μm": 0, "efficiency_of_an_ideal_solar_cell_0.5_μm_thick_by_direct_absorption_percent": 4.8}, "structure": {"cell": {"a": 8.452, "b": 8.638, "c": 9.983, "alpha": 79.86, "beta": 77.33, "gamma": 78.07}, "sites": [["Ag", "2i", -0.0004, 0.3441, 0.0857], ["Ag", "2i", 0.0051, 0.9017, 0.637], ["Ag", "2i", 0.1073, 0.9747, 0.8638], ["Ag", "2i", 0.3874, 0.7137, 0.9439], ["Ag", "2i", 0.3959, 0.1135, 0.6737], ["C", "2i", 0.1149, 0.7902, 0.0334], ["C", "2i", 0.1366, 0.6787, 0.129], ["C", "2i", 0.1374, 0.0788, 0.6511], ["C", "2i", 0.1468, 0.5634, 0.2474], ["C", "2i", 0.1785, 0.1972, 0.5685], ["C", "2i", 0.1712, 0.3301, 0.4631], ["C", "2i", 0.2137, 0.5902, 0.3569], ["C", "2i", 0.2282, 0.4706, 0.4658], ["O", "2i", 0.2101, 0.3556, 0.8591], ["O", "2i", 0.2471, 0.0993, 0.0953], ["O", "2i", 0.2861, 0.6456, 0.7026], ["O", "2i", 0.2954, 0.974, 0.296], ["O", "2i", 0.362, 0.409, 0.9887], ["O", "2i", 0.421, 0.7381, 0.5043], ["O", "2i", 0.4762, 0.3065, 0.7991], ["O", "2i", 0.4976, 0.0329, 0.1329], ["O", "2i", 0.5054, 0.2403, 0.3048], ["N", "2i", 0.0892, 0.4277, 0.2523], ["N", "2i", 0.0992, 0.3146, 0.3593], ["N", "2i", 0.3448, 0.0362, 0.1739], ["N", "2i", 0.3497, 0.3563, 0.8811], ["N", "2i", 0.401, 0.7139, 0.6338], ["H", "2i", 0.2539, 0.7021, 0.3531], ["H", "2i", 0.2789, 0.4843, 0.5529]], "relaxed_in": "r²SCAN+rVV10", "starting_structure": "a measured one from the Crystallography Open Database"}, "ground_state": {"method": "r²SCAN+rVV10", "program": "dft", "energy_above_hull_meV_per_atom": 784, "magnetic_order": "none"}, "notes_on_the_results": {"notes": ["Every transition is moved up by 1.00 eV, which makes the least direct gap 2.91 eV, as in HSE06. The band gap in HSE06 is 2.78 eV, and without phonons nothing is absorbed between the two.", "The transition across r²SCAN+rVV10's least direct gap, at the zone-boundary point k = (0.5, 0.5, 0.5), is weak: its Kane energy 2|p|²/m is 0.10 eV, as a mean over polarisations. The first transition at that point whose mean Kane energy is 1 eV or more lies 0.58 eV higher.", "Some polarisation reaches 1 per μm at 2.91 eV, and at 3.15 eV all of them do, a spread of 0.24 eV. The first polarisation lies at 50° from a and the last at 45° from a, 88° apart.", "Up to 10 eV, the mean ε₂, smoothed by 0.1 eV, has peaks of 3.9 at 3.5 eV and 4.4 at 6.4 eV.", "Sunlight (AM1.5G) offers 3.2 mA/cm² above the band gap of 2.78 eV, of which a film 500 nm thick on a mirror, with no reflection at its front, absorbs 2.1 by direct transitions. With only the radiative loss of a perfect absorber with that gap, a film's efficiency would be 4.8%.", "The remaining notes are on the crystal's structure and ground state.", "Its volume ends 6% smaller than in the measured structure from which it began."]}, "run_times": {"this_property": ["HSE06 single point with band energies (58 atoms, 18 k-points, bands at 6 k-points): 65 s on 32 vCPUs (AMD EPYC).", "r²SCAN+rVV10 single point with independent-particle optics (58 atoms, 32 k-points, 8-point k-mesh for the optics, 364 bands, k·p interpolation between the k-points): 76 s on 16 vCPUs (AMD EPYC).", "r²SCAN+rVV10 single point with independent-particle optics (58 atoms, 32 k-points, 1 k-point for the optics, 78 empty bands): 62 s on 16 vCPUs (AMD EPYC).", "Together these used 71 vCPU-minutes."]}}